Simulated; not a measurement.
{"formula": "Ag3Sn2Si3P6", "space_group": "I-43m", "property": "core-level binding energy in X-ray photoemission", "of": {"line": "Si 2p3/2"}, "method": {"name": "HSE06 without the valence electrons' spin–orbit coupling, with a core electron taken out of one atom in a supercell of 28 atoms, and the valence electrons relaxed (ΔSCF)", "program": "dft", "known_error": "In our tests without moments, this calculation in HSE06 missed 25 measured lines of B to Ti by 0.45 eV on average, mostly on the low side."}, "notes": ["The hole leaves the supercell charged. The DFT code adds 0.12 eV for its periodic images, with the electrons' permittivity of 20.5 that it gives in r²SCAN.", "Counted from the valence band's top, an energy tells as much of that top as of the atom's charge, and a spectrum that is counted from the Fermi level would lie higher.", "The energies are the calculation's own, with no measured line to set their scale. In the supercell, the DFT code's search for a lower state of the electrons was off. Satellites, vibrations and surfaces are left out."], "caution": "The crystal's structure or ground state is in some doubt; see the notes after the results.", "structure": {"cell": {"a": 10.407}, "sites": [["Ag", "12e", 0.1966, 0, 0], ["Sn", "8c", 0.2053, 0.2053, 0.2053], ["Si", "12d", 0.25, 0.5, 0], ["P", "24g", 0.1257, 0.1257, 0.6266]], "relaxed_in": "r²SCAN", "starting_structure": "a measured one from the Crystallography Open Database"}, "values": {"binding_energy_from_the_valence_band_top_eV": 100.95, "counted_from": "the valence band's top"}, "ground_state": {"method": "r²SCAN", "program": "dft", "energy_above_hull_meV_per_atom": 0, "magnetic_order": "none"}, "notes_on_the_results": {"notes": ["The same calculation in plain r²SCAN gives 102.61 eV. Part of that difference is the core's own, and alike in all of the element's crystals.", "The remaining notes are on the crystal's structure and ground state.", "In r²SCAN, a gap as narrow as this crystal's is often half the real one, or less."]}, "run_times": {"this_property": ["HSE06 single point (28 atoms, 3×3×3 k-mesh): 36 s on 16 vCPUs (AMD EPYC).", "r²SCAN DFPT permittivity and Born charges with their ground state (28 atoms, 4×4×4 k-mesh, 4×4×4 k-mesh for the density and further k-points of its own for the field's response): 2.8 min on 16 vCPUs (AMD EPYC).", "pydefect, image-charge correction: 1 s on 4 vCPUs (Intel Xeon).", "HSE06 ΔSCF core-level binding energy from a ground state and a spin-polarised core-hole run (28 atoms, 3×3×3 k-mesh): 7.4 min on 16 vCPUs (AMD EPYC).", "r²SCAN single point (28 atoms, 3×3×3 k-mesh): 15 s on 4 vCPUs (AMD EPYC).", "r²SCAN ΔSCF core-level binding energy from a ground state and a spin-polarised core-hole run (28 atoms, 3×3×3 k-mesh): 27 s on 16 vCPUs (AMD EPYC).", "Together these used 3.0 vCPU-hours."]}}